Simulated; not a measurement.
{"formula": "SrLa2RhO6", "space_group": "P2_1/c", "property": "magnetic ground state among collinear orders", "method": {"name": "r²SCAN", "program": "dft", "known_error": "On insulators without a U in our tests, it told rightly whether a magnet has a net moment or is an antiferromagnet in 124 of 135, missed measured ordered moments by 0.4 μB on average, and gave an order to 9 of 22 that really have none. Its competing phases and elements may have used any of our builds. Put on one zero, their energies agreed within 0.13 meV per atom in nine of ten, but about one magnetic run in fifty ended in another state."}, "notes": ["The moments are spins alone, and a site's is that within a sphere whose radius is about 0.4 of its atom's shortest bond. That holds only a third to three quarters of a 4d or 5d ion's spin.", "A label such as O1 counts that element's sites, in the structure's order."], "caution": "Some of these results are doubtful; see the notes after them.", "values": {"magnetic_order": "ferromagnetic", "kind_of_order_is_decided_in_this_method": true, "net_moment_μB_per_formula_unit": 1.0, "magnetisation_T": 0.08, "site_moments_μB": {"Rh": 0.55, "O1": 0.06, "O2": 0.08}, "list_of_orders": [{"order": "parallel spins", "energy_meV_per_magnetic_atom": 0}, {"order": "spins opposed in all of the Rh–Rh pairs at 5.72 Å, none at 5.86 Å and none at 6.11 Å", "energy_meV_per_magnetic_atom": 1.7}, {"order": "spins opposed in all of the Rh–Rh pairs at 5.72 Å, half at 5.86 Å and none at 6.11 Å", "energy_meV_per_magnetic_atom": 2.7}, {"order": "spins opposed in all of the Rh–Rh pairs at 5.72 Å, half at 5.86 Å and all at 6.11 Å", "energy_meV_per_magnetic_atom": 2.8}]}, "structure": {"cell": {"a": 5.722, "b": 6.114, "c": 9.998, "beta": 124.02}, "sites": [["Sr", "2a", 0, 0, 0], ["La", "4e", 0.2681, 0.0587, 0.7464], ["Rh", "2d", 0.5, 0, 0.5], ["O", "4e", 0.154, 0.0631, 0.2808], ["O", "4e", 0.2718, 0.6755, 0.0536], ["O", "4e", 0.4111, 0.2208, 0.0805]], "relaxed_in": "r²SCAN", "starting_structure": "a calculated one from the Alexandria database"}, "ground_state": {"method": "r²SCAN", "program": "dft", "energy_above_hull_meV_per_atom": 68}, "notes_on_the_results": {"notes": ["By their coarse meshes of k-points, the list's energies can be several meV off.", "This is the lowest state found from ten collinear starts. The list's distances and energies, per Rh, are from rougher runs with fewer k-points, on the structure relaxed from parallel spins. With the full k-points, and relaxed only where that promised a gain, the best other state lies 1.7 meV per Rh higher. The list leaves out further states, from +3.0 up.", "Without a U, the gap in r²SCAN of a compound with moments on an open d shell can be several times too narrow.", "The ground state leaves out spin–orbit coupling, which is strong on Rh, and can change or remove the moments, and with them the order and any gap."]}}